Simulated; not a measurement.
{"film": "amorphous Ga–Zn oxide (Ga:Zn = 1:2)", "defect": "an oxygen vacancy", "method": "Plane-wave PAW DFT in VASP 6.6.1, with the potentials In_d, Ga_d_GW, Zn, O and H, at 450 eV, in a periodic amorphous cell of about 72 metal atoms, made self-consistent at the one k-point (¼, ¼, ¼). Each run begins with a rough one in PBEsol, which in a charged cell gives a BRMIX warning, as it starts from neutral atoms. Every run is a single point at a structure that r²SCAN relaxed in our DFT code, in a cell that a learned potential had quenched. A defect's structure is a minimum from a search about one site. It needn't be the lowest there, nor its charge the stable one. The cell has one defect for about 100 O, and a uniform background cancels any charge. Its O are matched to the perfect film's by the least movement, which also names any vacant site, and a distance from the defect is from the nearest of that site and its H. r²SCAN and LAK are meta-GGAs, and HSE06 is a screened hybrid. A quadrupole coupling, as NMR sees it, is C_Q = eQV_zz/h, where V_zz is the largest principal value in size of the electric field gradient at the nucleus, with the atoms at rest and no spin. η is that tensor's asymmetry, from 0 to 1, and near 1 the sign of C_Q means little. Q is 2.85783 for ²H, −25.58 for ¹⁷O, 772 for ¹¹⁵In, 107 for ⁷¹Ga and 122 for ⁶⁷Zn, in mb (Pyykkö, Mol. Phys. 116, 1328, 2018), the last good to 8%. The cores are frozen, so their polarisation is left out. The atoms described are any H, any hydroxyl's O, the nearest metal to any H on metal and, where electrons are trapped, the nearby metal or pair of metals whose spheres gain most s electrons in r²SCAN. Beside an H, those must also match the metals that hold the electrons in our DFT code. If that leaves no O or no metal, the most changed one is added, which is that within 4 Å whose 1s level the defect moves most, up or down. In, Ga and Zn count as bonded to O within 2.65, 2.35 and 2.5 Å, and to H within 2.45, 2.2 and 2.25, and H to O within 1.3.", "film's_making": "The film is modelled by 7 cubic, periodic and stoichiometric cells of 156 atoms, with no surface and no hydrogen of their own. A learned potential cooled each from a melt, at 30 K/ps from 1,900 to 700 K, at no pressure. Most compositions were cooled more slowly, but those like this one then tend to crystallise. 1 more of this film's cells was dropped for beginning to crystallise. r²SCAN relaxed the cells to zero pressure, though a cube keeps a shear stress of about 1 GPa, and aged them: it put a vacancy (neutral, and +2) or a proton at each O, or a hydride beside each metal atom, relaxed, undid that and relaxed again, and kept any form that was over 0.04 eV lower with no O–O or metal–metal bond. A wider search can still find lower ones. A sputtered or ALD film isn't made so, and its structure may differ.", "known_errors": "Against PySCF's r²SCAN with all electrons in 11 small molecules, the gradients at In, Ga and Zn were on average 10 to 12% too small with the usual potentials, and 2 to 4% with semicore ones, which free the next s and p shells. With either they were about 4% too small at O, and 3% too large at H. In four cells of amorphous InGaZnO₄, semicore potentials raised In's by 10%, Ga's by 9% and Zn's by 4%. No value here is corrected for that. In five defects' cells with the usual potentials, a cutoff of 600 eV or four k-points moved an element's in r²SCAN by under 1% on average. No larger cell was tried, and no second code has repeated a film.", "lab_check": "Against seven measured couplings of Zn, Ga and O in crystalline oxides and hydroxides, r²SCAN's median miss was 20%, which misses our bar of 15%, LAK's 20% and HSE06's 18%. r²SCAN's were 20 to 26% too small at three Ga, 43% at the one Zn, and up to 17% too large at three O. With semicore potentials, which we tried afterwards, its median miss was 18%. We found none at In or H, or in a film.", "series": "Quadrupole couplings: oxygen vacancies in amorphous Ga–Zn oxide (Ga:Zn = 1:2)", "cell": {"name": "cell 6, site 99", "atoms_with_no_defect": "Ga24 Zn48 O84", "side_Å": 12.54, "film's_density_g/cm³": 5.14}, "charge": "+2", "metals_about_the_vacant_site_in_the_perfect_film": "Ga2Zn", "atoms_within_4_Å_of_the_defect_or_described_below,_by_their_numbers_in_this_cell,_xyz_in_Å": "the vacant site: 0.00 0.00 0.00; O 116: -2.15 -0.04 -1.27; Zn 43: 1.95 -0.28 -2.04; O 98: -1.22 0.23 2.63; Ga 14: 0.15 1.49 2.52; O 86: -1.34 -2.43 1.05; Ga 20: -2.55 -1.52 -0.17; Zn 25: 0.18 -2.95 -0.69; O 75: 1.84 0.93 2.25; O 136: 1.42 -2.07 -1.94; O 133: -0.46 2.92 1.53; O 142: -1.61 -2.47 -1.56; Ga 18: -1.16 -1.62 2.69; Zn 58: -2.34 1.87 -1.50; Ga 3: -1.62 -1.01 -2.77; O 121: -0.69 2.50 -2.20; O 117: 1.72 -2.97 0.63; O 104: 3.41 -0.45 -0.70; Zn 65: -2.91 1.11 1.76; Zn 60: 3.43 0.32 1.04; Zn 37: 2.05 -1.91 2.31; Zn 54: 1.15 3.56 0.57; O 106: -3.55 -0.61 1.18; O 76: -0.41 -0.26 -3.87; O 90: 0.47 -1.93 3.45; O 97: -3.22 2.33 0.35; O 79: 1.95 1.11 -3.30", "about_this_form": ["The film doesn't go back once this defect is undone, so its changes include a lasting rearrangement."], "nuclei": [{"nucleus": "¹⁷O of atom 86", "is": "the most changed O within 4 Å", "neighbours_(and_how_many_O_each_metal_has)": "Ga at 1.83 Å (4 O), Ga at 1.95 Å (5 O), Zn at 2.14 Å (4 O), Zn at 2.37 Å (5 O)", "from_the_defect_Å": 2.97, "in_the_perfect_film": "Ga at 1.83 Å (4 O), Ga at 1.99 Å (5 O), Zn at 2.05 Å (4 O), Zn at 2.43 Å (5 O)", "moved_from_there_Å": 0.24, "in_the_perfect_film_in_r²SCAN": {"C_Q_MHz": 5.08, "η": 0.31}, "C_Q_MHz": {"r²SCAN": -3.19, "LAK": -3.02, "HSE06": -3.37}, "η": {"r²SCAN": 0.95, "LAK": 0.92, "HSE06": 0.95}}, {"nucleus": "⁶⁷Zn of atom 43", "is": "the most changed metal within 4 Å", "neighbours": "O at 1.87, 1.88 and 1.99 Å; nearest metal Zn at 2.84 Å", "from_the_defect_Å": 2.83, "in_the_perfect_film": "O at 1.92, 2.02, 2.09 and 2.10 Å; nearest metal Zn at 2.93 Å", "moved_from_there_Å": 0.74, "in_the_perfect_film_in_r²SCAN": {"C_Q_MHz": -12.2, "η": 0.82}, "C_Q_MHz": {"r²SCAN": 52.2, "LAK": 53.0, "HSE06": 52.8}, "η": {"r²SCAN": 0.51, "LAK": 0.49, "HSE06": 0.55}}], "other_atoms_within_4_Å": {"columns": "the atom (and its neighbours), its distance from the defect in Å, C_Q in MHz in the perfect film in r²SCAN, the same here in r²SCAN, LAK and HSE06, and η here in r²SCAN", "rows": ["O 116 (Ga2Zn) 2.50 2.63 3.98 3.56 4.22 0.54", "O 98 (Ga3Zn) 2.91 3.59 -2.14 -1.98 -2.26 0.67", "Ga 14 (4 O) 2.93 14.6 25.0 25.0 25.9 0.50", "Ga 20 (5 O) 2.98 10.6 23.6 23.7 24.3 0.53", "Zn 25 (5 O) 3.04 15.4 16.0 16.4 16.3 0.97", "O 75 (Ga2Zn) 3.05 4.33 5.31 4.99 5.51 0.65", "O 136 (Zn4) 3.17 -1.55 2.18 2.08 2.24 0.53", "O 133 (GaZn2) 3.33 3.97 3.37 3.24 3.47 0.42", "O 142 (Ga2Zn2) 3.33 2.70 -3.06 -2.95 -3.12 0.18", "Ga 18 (4 O) 3.35 14.8 14.5 14.6 15.2 0.25", "Zn 58 (4 O) 3.36 26.8 24.9 25.3 25.4 0.40", "Ga 3 (4 O) 3.36 -19.5 -22.1 -22.2 -23.3 0.73", "O 121 (Zn3) 3.40 4.05 4.07 3.64 4.30 0.17", "O 117 (GaZn3) 3.49 2.81 2.20 2.06 2.30 0.68", "O 104 (Zn4) 3.51 2.87 2.59 2.57 -2.61 0.97", "Zn 65 (4 O) 3.58 37.7 29.8 30.2 30.1 0.49", "Zn 60 (4 O) 3.60 -20.3 -19.9 -20.3 -21.0 0.97", "Zn 37 (4 O) 3.63 23.6 22.5 23.0 23.0 0.58", "Zn 54 (4 O) 3.78 28.6 26.7 27.1 27.1 0.49", "O 106 (Ga2Zn2, was Ga2Zn) 3.79 4.96 3.25 3.09 3.39 0.38", "O 76 (GaZn2) 3.90 5.01 4.80 4.53 4.93 0.94", "O 90 (Ga2Zn) 3.98 5.71 5.64 5.34 5.82 0.49", "O 97 (GaZn3) 3.99 2.45 2.18 2.01 2.28 0.75", "O 79 (GaZn3) 3.99 -2.89 3.02 2.99 3.06 0.34"]}, "run_times": ["r²SCAN ground state, with core levels and field gradients, in VASP, 2 runs (155 to 156 atoms): 513 to 522 s each on 16 vCPUs (AMD EPYC, Intel Xeon).", "LAK ground state, with core levels and field gradients, in VASP (155 atoms): 507 s on 16 vCPUs (Intel Xeon).", "HSE06 ground state, with core levels and field gradients, in VASP (155 atoms): 3,140 s on 16 vCPUs (AMD EPYC)."]}